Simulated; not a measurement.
{"formula": "Cr4Rh3Ir2", "space_group": "C2/m", "property": "Bader charges", "method": {"name": "r²SCAN, with Bader's analysis of the density", "program": "our DFT code", "known_error": "In our tests on over 100 crystals, our DFT code's and VASP's mean charges of an element differed by 0.01 e in the median, and by about 0.3 e at most, in perchlorates, where our DFT code's match a calculation with all the electrons."}, "notes": ["Sites are numbered by element in the order of the structure's list, and are given only where an element's atoms differ by 0.05 e or more.", "A Bader charge is not an oxidation state: in a salt it's usually smaller, and in an alloy it also counts how the atoms share the space.", "Our own script averages the atoms' charges, and gives any maximum of the density on a bond between two like atoms of a non-metal or metalloid to those atoms.", "Electrons between the atoms, as in an electride, count as an atom's unless the density has a maximum there.", "The values leave out spin–orbit coupling.", "The remaining notes are on the crystal's structure and ground state.", "r²SCAN puts the magnetic metals Cr, Fe and Co too low in energy beside many of their compounds, so one that has been made can seem unstable, most of all where that element is among its competing phases.", "r²SCAN can give a metal moments that are too large, or that the real one lacks, and can choose the wrong order.", "r²SCAN's large moments on Cr made several metals' volumes over 5% too large in our tests."], "values": {"mean_charges_e": {"Cr": 0.89, "Rh": -0.54, "Ir": -0.96}, "charges_of_unlike_sites_e": {"Rh1": -0.63, "Rh2": -0.49}, "mean_basin_volumes_Å3": {"Cr": 10.0, "Rh": 15.6, "Ir": 18.1}}, "structure": {"cell": {"a": 8.364, "b": 3.817, "c": 8.046, "beta": 107.25}, "sites": [["Cr", "4i", -0.0042, 0, 0.6711], ["Cr", "4i", 0.335, 0, 0.108], ["Rh", "2a", 0, 0, 0], ["Rh", "4i", 0.3341, 0, 0.4432], ["Ir", "4i", 0.3285, 0, 0.7762]], "relaxed_in": "r²SCAN", "starting_structure": "a calculated one from the Alexandria database"}, "ground_state": {"method": "r²SCAN", "program": "our DFT code", "energy_above_hull_meV_per_atom": 32, "magnetic_order": "antiferromagnetic"}, "run_times": {"this_property": ["Our DFT code, r²SCAN single point with Bader charges (18 atoms, 450 k-points, spin-polarised): 80 s on 16 vCPUs (AMD EPYC)."]}}